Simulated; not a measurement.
{"formula": "BaZnIn3", "space_group": "I4mm", "property": "Bader charges", "method": {"name": "r²SCAN, with Bader's analysis of the density", "program": "our DFT code", "known_error": "In our tests on over 100 crystals, our DFT code's and VASP's mean charges of an element differed by 0.01 e in the median, and by about 0.3 e at most, in perchlorates, where our DFT code's match a calculation with all the electrons."}, "notes": ["Sites are numbered by element in the order of the structure's list, and are given only where an element's atoms differ by 0.05 e or more.", "A Bader charge is not an oxidation state: in a salt it's usually smaller, and in an alloy it also counts how the atoms share the space.", "Our own script averages the atoms' charges, and gives any maximum of the density on a bond between two like atoms of a non-metal or metalloid to those atoms.", "Electrons between the atoms, as in an electride, count as an atom's unless the density has a maximum there."], "caution": "The crystal's structure or ground state is in some doubt; see the notes after the results.", "structure": {"cell": {"a": 4.781, "c": 11.999}, "sites": [["Ba", "2a", 0, 0, 0], ["Zn", "2a", 0, 0, 0.3855], ["In", "2a", 0, 0, 0.6099], ["In", "4b", 0, 0.5, 0.2611]], "relaxed_in": "r²SCAN", "starting_structure": "a calculated one from the Materials Project"}, "values": {"mean_charges_e": {"Ba": 1.23, "Zn": -0.32, "In": -0.3}, "charges_of_unlike_sites_e": {"In1": -0.45, "In2": -0.23}, "mean_basin_volumes_Å3": {"Ba": 28.7, "Zn": 21.6, "In": 28.9}}, "ground_state": {"method": "r²SCAN", "program": "our DFT code", "energy_above_hull_meV_per_atom": 0, "magnetic_order": "none"}, "notes_on_the_results": {"notes": ["The remaining notes are on the crystal's structure and ground state.", "Learned potentials relaxed some other structures of this formula and put them higher, and DFT didn't calculate them, so one may still be lower."]}, "run_times": {"this_property": ["Our DFT code, r²SCAN single point with Bader charges (5 atoms, 600 k-points): 23 s on 4 vCPUs (AMD EPYC)."]}}